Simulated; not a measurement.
{"formula": "K3MoF8", "space_group": "C2/c", "property": "band gap", "method": {"name": "HSE06, without phonons or spin–orbit coupling", "program": "dft", "known_error": "In our one test on a magnet of a 4d or 5d metal HSE06's gap was about 2 eV wider than the measured one, and in 44 magnetic insulators of 3d metals it missed by 0.7 eV on average."}, "notes": ["The least direct gap is taken within one spin.", "HSE06's band edges were sought on its k-mesh, at points where the ground state's bands lie at or near their edges, and where its own levels pointed to a narrower gap. So a place that symmetry doesn't fix is usually taken from those bands, and is only rough.", "Excitations within a partly filled d shell can absorb light far below this gap.", "An atomic sphere holds only a third to three quarters of a 4d or 5d ion's spin.", "Coordinates of k are in the reciprocal axes of the conventional cell.", "The remaining notes are on the crystal's structure and ground state.", "The gap in r²SCAN+U may be too narrow, but a U on Mo or W can also open a gap in a crystal that is really a metal.", "r²SCAN+U can choose the wrong magnetic order, or give one to a crystal that really has none.", "A U can give moments to a compound with one d electron that really has none, as it does the metal SrVO₃, and VO₂, whose ions really pair."], "caution": "The crystal's structure or ground state is in some doubt; see the notes after the results.", "structure": {"cell": {"a": 12.163, "b": 6.014, "c": 12.044, "beta": 120.81}, "sites": [["K", "4a", 0, 0, 0], ["K", "8f", 0.221, 0.4893, 0.1058], ["Mo", "4e", 0, 0.433, 0.25], ["F", "8f", 0.0069, 0.382, 0.6158], ["F", "8f", 0.1078, 0.2473, 0.4071], ["F", "8f", 0.1178, 0.2566, 0.2124], ["F", "8f", 0.1657, 0.4052, 0.8434]], "relaxed_in": "r²SCAN+U (U = 2.7 eV on Mo)", "starting_structure": "a guess, made by putting other elements into another crystal's structure, and relaxing or resizing it with learned potentials"}, "values": {"band_gap_eV": 3.74, "gap_type": "between opposite spins", "valence_top_at": "zone-boundary point k = (0.5, 0.5, 0)", "conduction_bottom_at": "zone-boundary point k = (1, 0, −1)", "least_direct_gap_eV": 3.95, "least_direct_gap_at": "near k = (1, 0.33, −1)", "sizes_of_the_largest_moments_within_atomic_spheres_μB": {"Mo": 0.6}}, "ground_state": {"method": "r²SCAN+U", "program": "dft", "energy_above_hull_meV_per_atom": 0, "band_gap_eV": 3.35, "magnetic_order": "ferromagnetic", "kind_of_order_is_decided_in_this_method": false}, "notes_on_the_results": {"notes": ["The valence top is in the majority spin, and the conduction bottom in the other.", "The remaining notes are on the crystal's structure and ground state.", "The magnetic order is undecided, since the lowest states are too close to rank with confidence."]}, "run_times": {"this_property": ["HSE06 single point with band energies, 2 runs (24 atoms, 12 k-points, bands at 4 k-points, spin-polarised): 51 to 60 s each on 16 vCPUs (Intel Xeon).", "PBEsol+U single point, 2 runs (24 atoms, 12 k-points, spin-polarised): 16 to 18 s each on 4 vCPUs (Intel Xeon).", "PBEsol+U search for the lowest filling of the orbitals (24 atoms, 12 k-points, spin-polarised, light settings): 74 s on 4 vCPUs (Intel Xeon).", "Together these used 37 vCPU-minutes."]}}